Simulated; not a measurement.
{"formula": "Rh6GeB3", "space_group": "P2_1/m", "property": "electric field gradients and quadrupole couplings", "method": {"name": "r²SCAN", "program": "dft", "known_error": "In our tests on 74 crystals, 83 quadrupole couplings of various elements lay typically 10% from the measured ones, and within 25% four times in five, though small ones can be far off."}, "notes": ["The gradients are for atoms at rest. Vzz is the tensor's principal value of largest size. A coupling is the size of eQVzz/h, for the isotope's tabulated quadrupole moment Q (Stone, IAEA, INDC(NDS)-0833, 2021). A site's number counts its element's sites in the structure's order."], "caution": "Some of these results are doubtful; see the notes after them.", "values": {"sites": {"Rh1": {"Vzz_1e21_V_per_m2": -3.04, "asymmetry": 0.41}, "Rh2": {"Vzz_1e21_V_per_m2": -2.88, "asymmetry": 0.8}, "Rh3": {"Vzz_1e21_V_per_m2": 2.99, "asymmetry": 0.05}, "Rh4": {"Vzz_1e21_V_per_m2": -4.23, "asymmetry": 0.65}, "Rh5": {"Vzz_1e21_V_per_m2": -12.6, "asymmetry": 0.2}, "Rh6": {"Vzz_1e21_V_per_m2": -2.97, "asymmetry": 0.88}, "Ge": {"Vzz_1e21_V_per_m2": 5.16, "asymmetry": 0.78, "isotope": "73Ge", "quadrupole_coupling_size_MHz": 24.4, "highest_NQR_line_MHz": 3.86}, "B1": {"Vzz_1e21_V_per_m2": 0.65, "asymmetry": 0.35, "Vzz_axis": "at 56° to its shortest bond (to Rh)", "isotope": "11B", "quadrupole_coupling_size_MHz": 0.638, "highest_NQR_line_MHz": 0.326}, "B2": {"Vzz_1e21_V_per_m2": 0.41, "asymmetry": 0.02, "Vzz_axis": "at 66° to its shortest bond (to Rh)", "isotope": "11B", "quadrupole_coupling_size_MHz": 0.407, "highest_NQR_line_MHz": 0.204}, "B3": {"Vzz_1e21_V_per_m2": 0.67, "asymmetry": 0.01, "Vzz_axis": "at 68° to its shortest bond (to Rh)", "isotope": "11B", "quadrupole_coupling_size_MHz": 0.656, "highest_NQR_line_MHz": 0.328}}}, "structure": {"cell": {"a": 8.699, "b": 3.305, "c": 8.963, "beta": 108.97}, "sites": [["Rh", "2e", 0.0492, 0.25, 0.3928], ["Rh", "2e", 0.1, 0.25, 0.9438], ["Rh", "2e", 0.2644, 0.25, 0.6936], ["Rh", "2e", 0.4453, 0.25, 0.1357], ["Rh", "2e", 0.5893, 0.25, 0.4528], ["Rh", "2e", 0.7784, 0.25, 0.7536], ["Ge", "2e", 0.7041, 0.25, 0.0813], ["B", "2e", 0.0701, 0.25, 0.1667], ["B", "2e", 0.5175, 0.25, 0.6845], ["B", "2e", 0.8364, 0.25, 0.471]], "relaxed_in": "r²SCAN", "starting_structure": "a calculated one from the Alexandria database"}, "ground_state": {"method": "r²SCAN", "program": "dft", "energy_above_hull_meV_per_atom": 47, "magnetic_order": "none"}, "notes_on_the_results": {"notes": ["By Löwdin's projections, B1's p orbital along the axis of Vzz holds 0.77 electrons, and the two across it 0.85 each on average; B2's p orbital along the axis of Vzz holds 0.81 electrons, and the two across it 0.84 each on average; B3's p orbital along the axis of Vzz holds 0.78 electrons, and the two across it 0.85 each on average. These counts move charge from anions to cations, so they compare only between sites with like neighbours, and to about 0.03 electron. In our tests an imbalance of under 0.2 electron followed the gradient poorly.", "At Rh1, Rh2, Rh3, Rh4, Rh5, Rh6 and Ge, a coarser mesh of k-points may change the gradient by up to a quarter, or by 0.04 × 10²¹ V/m² where it is small.", "Where the asymmetry is near 1, Vzz's sign and axis say little."]}, "run_times": {"this_property": ["r²SCAN single point with electric field gradients, 2 runs (20 atoms): 35 s (390 k-points) and 57 s (770 k-points) on 16 vCPUs (Intel Xeon).", "r²SCAN single point (20 atoms, 390 k-points): 38 s on 16 vCPUs (Intel Xeon).", "Together these used 35 vCPU-minutes."]}}